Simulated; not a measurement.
{"formula": "Be3Mn4Si3O12S", "space_group": "P-43n", "property": "relaxed structure and ground state", "method": {"name": "r²SCAN0", "program": "dft", "in_general": "The crystal is relaxed with density functional theory in a plane-wave PAW code, using r²SCAN0, a hybrid of r²SCAN with a quarter of exact exchange, with spin. DFT starts from a learned potential's guess (PET-MAD or PET-OMat) where that lies near the starting structure, and from the starting structure too where the guess goes far. A few collinear magnetic orders are tried wherever a moment survives, and the relaxation keeps the starting symmetry unless such an order lowers it. All this is at 0 K, for perfectly ordered crystals, without zero-point energy, spin–orbit coupling, a Hubbard U or long-range dispersion forces. Here r²SCAN relaxes each crystal first and searches its magnetic orders. r²SCAN0 then relaxes it again on a coarser k-mesh, and its energy is corrected to the usual mesh by the change that r²SCAN shows between the two. In HSE06, where we tested it, that leaves an error of about 2 meV per atom in an insulator, and up to 20 in a metal. Where both functionals give a crystal no moments and a gap of over 0.15 eV, and r²SCAN shows that the coarser mesh displaces its structure, that is corrected in the same way."}, "structure": {"cell": {"a": 8.252}, "sites": [["Be", "6c", 0.25, 0.5, 0], ["Mn", "8e", 0.1711, 0.1711, 0.1711], ["Si", "6d", 0.25, 0, 0.5], ["O", "24i", 0.0827, 0.359, 0.6415], ["S", "2a", 0, 0, 0]], "relaxed_in": "r²SCAN0", "starting_structure": "a calculated one from the Materials Project", "before_relaxation": {"space_group": "P-43n", "cell": {"a": 8.387}, "sites": [["Be", "6c", 0.25, 0.5, 0], ["Mn", "8e", 0.1713, 0.1713, 0.1713], ["Si", "6d", 0.25, 0, 0.5], ["O", "24i", 0.0818, 0.3583, 0.6416], ["S", "2a", 0, 0, 0]]}}, "values": {"volume_Å3_per_atom": 12.22, "density_g_per_cm3": 3.28, "formation_energy_eV_per_atom": -2.751, "band_gap_eV": 5.85, "least_direct_gap_eV": 5.87, "magnetic_order": "antiferromagnetic", "net_spin_moment_μB_per_formula_unit": 0.0, "largest_atomic_spin_moment_μB": 4.15}, "notes_on_the_results": {"notes": ["Relaxed Be₃Mn₄Si₃O₁₂S: space group P-43n, 46 atoms in the primitive cell, 12.22 Å³ per atom, 3.28 g/cm³", "Neighbours: Be has 4 O at 1.62 Å [BeO₄ tetrahedron]. Mn has 3 O at 2.06 Å and 1 S at 2.44 Å [MnO₃S tetrahedron, angles 103 to 116°]. Si has 4 O at 1.62 Å [SiO₄ tetrahedron]. O has 1 Si at 1.62 Å, 1 Be at 1.62 Å and 1 Mn at 2.06 Å. S has 4 Mn at 2.44 Å. The shortest Be–Si distance is 2.92 Å, Be–Mn 3.13 Å, Mn–Si 3.13 Å and Mn–Mn 3.99 Å.", "Formation energy: −2.751 eV per atom, from hcp Be (space group P6_3/mmc), antiferromagnetic δ-Mn (space group Im-3m, not its usual form), Si (space group Fd-3m), O₂ molecules and orthorhombic S₈ (space group Fddd).", "Magnetism: antiferromagnetic, with no net moment. Spins are opposed in 2/3 of the Mn–Mn pairs at 3.99 Å and in 2/3 at 4.52 Å. The spins form alternating (100) layers, 1.3 to 2.8 Å apart. The moments within atomic spheres, whose radii are about 0.4 of each atom's shortest bond and so grow with it, are Mn ±4.15, O ±0.03 μB. r²SCAN searched the magnetic orders from 14 collinear starts, and its best with opposed spins was then relaxed in r²SCAN0, as were parallel spins. In r²SCAN0 it lies 16.3 meV per Mn below them. In r²SCAN itself, the best order with opposed spins lies 34 meV per Mn below parallel spins.", "r²SCAN had relaxed the crystal to 12.24 Å³ per atom.", "Band gap (r²SCAN0): 5.85 eV, indirect, from M to Γ. The least direct gap is 5.87 eV, at Γ. On this structure r²SCAN's gap is 3.46 eV, and its least direct gap is 3.49 eV."]}, "run_times": {"this_calculation": ["The learned potential PET-OMat, first guess at the structure, which DFT may not use (46 atoms): 10 s on 4 vCPUs (Intel Xeon).", "r²SCAN single point, 4 runs (46 atoms, spin-polarised): from 15 s (2×2×2 k-mesh) to 33 s (3×3×3 k-mesh) on 4 vCPUs (AMD EPYC), summing to 87 s.", "r²SCAN single point, 17 runs (46 atoms, spin-polarised): from 7 s (3×3×3 k-mesh, light settings) to 79 s (5×5×5 k-mesh) on 16 vCPUs, summing to 9.2 min.", "r²SCAN relaxation, 3 runs (46 atoms, 3×3×3 k-mesh, spin-polarised, 5 steps): 26 to 52 s each on 16 vCPUs, summing to 1.8 min.", "r²SCAN0 single point, 2 runs (46 atoms, 2×2×2 k-mesh, spin-polarised): 32 to 42 s each on 16 vCPUs (AMD EPYC).", "PBEsol+U single point, 2 runs (46 atoms, 4 k-points, spin-polarised): 9 to 11 s each on 4 vCPUs (AMD EPYC).", "r²SCAN0 single point, 2 runs (46 atoms, 2×2×2 k-mesh, spin-polarised): 5.1 to 6.0 min each on 16 vCPUs.", "r²SCAN0 relaxation, 2 runs (46 atoms, 2×2×2 k-mesh, spin-polarised, 5 steps): 75 s to 2.1 min each on 16 vCPUs (AMD EPYC).", "r²SCAN single point with band energies, 2 runs (46 atoms, 5×5×5 k-mesh, spin-polarised): 1.8 min (bands at 25 k-points) and 2.8 min (bands at 71 k-points) on 16 vCPUs.", "r²SCAN0 single point with band energies (46 atoms, 3×3×3 k-mesh, bands at 1 k-point, spin-polarised): 86 s on 32 vCPUs (AMD EPYC).", "Together these used 9.2 vCPU-hours."]}}